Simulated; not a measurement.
{"formula": "Zn2SiO5", "space_group": "Imm2", "property": "surface energy and band edges", "of": {"face": "(1 1 0)", "terminations": ["O, with ZnO at 0.79 Å beneath it as cut", "ZnO, with O at 0.17 Å beneath it as cut"]}, "method": {"name": "r²SCAN on a slab, with HSE06 for the band edges that are marked so", "program": "dft", "known_error": "We haven't tested such a face's values against measurement."}, "notes": ["The surface stress is rough: in our test on one face of a metal, it went from 0.8 to 1.9 N/m with the mesh and the thickness.", "The cut breaks 5.8 Zn–O (1.94 Å) and 2.9 O–O (1.45 Å) bonds per nm², for the two new faces together.", "The slab's two sides differ, so its energy and stress are their means, and any pair of numbers is in the order of the terminations.", "The slab is bare and stoichiometric. A learned potential (PET-OMat) chose its cut and starting positions, from which r²SCAN relaxed it, with its middle held. A reconstruction may have been missed.", "The remaining notes are on the crystal's structure and ground state.", "The gap in r²SCAN is typically 20 to 30% too narrow, by our tests."], "caution": "Some of these results are doubtful; see the notes after them.", "values": {"mean_surface_energy_J_per_m2": 1.1, "ionisation_energy_eV": null, "electron_affinity_eV": null, "mean_tensile_surface_stress_averaged_over_directions_N_per_m": -0.3, "outer_atoms_move_out_from_slab_middle_A": [{"O": -0.11}, {"O": 0.0, "Zn": -0.29}]}, "structure": {"cell": {"a": 7.686, "b": 11.125, "c": 5.078}, "sites": [["Zn", "8e", 0.2222, 0.1541, 0], ["Si", "4d", 0, 0.1376, 0.488], ["O", "2a", 0, 0, 0.3782], ["O", "2b", 0, 0.5, 0.629], ["O", "4c", 0.3471, 0, 0.9613], ["O", "4d", 0, 0.1431, 0.8072], ["O", "8e", 0.1733, 0.1996, 0.3665]], "relaxed_in": "r²SCAN", "starting_structure": "a calculated one from the Alexandria database", "slab": {"atoms": 48, "thickness_A": 19.0, "surface_cell": {"a": 5.08, "b": 7.22, "gamma": 69.4}}}, "ground_state": {"method": "r²SCAN", "program": "dft", "energy_above_hull_meV_per_atom": 115, "magnetic_order": "none"}, "notes_on_the_results": {"notes": ["Once relaxed, the slab seems to have an electric field inside, which tilts its levels from one face to the other. So its levels are unreliable, and aren't given as values.", "The slab has next to no gap, because its faces have states of their own or charge passes between them. Moments or a larger reconstruction could open a gap and lower the energy.", "Another cut of this face gives 1.05 J/m², as the mean of its two sides.", "Another cut of this face gives 1.07 J/m²."]}, "run_times": {"this_property": ["The learned potential PET-OMat, first guess at the structure, which DFT may not use (16 atoms): 8 s on 4 vCPUs (Intel Xeon).", "The learned potential PET-OMat, screening and relaxations of candidate slabs, 4 runs (at most 128 atoms): from 68 s (1 face) to 13 min (12 faces) on 16 vCPUs, summing to 20 min.", "r²SCAN single point, 16 runs: from 16 s (48 atoms, 12 k-points, cell with vacuum) to 5.5 min (96 atoms, 48 k-points, cell with vacuum) on 16 vCPUs, summing to 28 min.", "r²SCAN single point, 8 runs: from 10 s (32 atoms, 6 k-points, cell with vacuum) to 53 s (48 atoms, 8 k-points, cell with vacuum) on 4 vCPUs (AMD EPYC), summing to 3.7 min.", "r²SCAN single point, 3 runs: from 9 s (16 atoms, 54 k-points) to 4.3 min (64 atoms, 44 k-points, cell with vacuum) on 4 vCPUs (AMD EPYC), summing to 4.7 min.", "r²SCAN single point (32 atoms, 484 k-points): 5 s on one H100 GPU.", "r²SCAN relaxation in a fixed cell, 11 runs (cell with vacuum): from 17 s (32 atoms, 12 k-points, 6 steps) to 5.0 min (96 atoms, 20 k-points, 8 steps) on 16 vCPUs, summing to 17 min.", "r²SCAN single point with band energies, 5 runs (cell with vacuum): from 34 s (48 atoms, 12 k-points, bands at 22 k-points) to 6.5 min (96 atoms, 44 k-points, bands at 18 k-points) on 16 vCPUs, summing to 17 min.", "r²SCAN single point with band energies (16 atoms, 45 k-points, bands at 1 k-point): 9 s on 4 vCPUs (AMD EPYC).", "HSE06 single point with band energies (16 atoms, 45 k-points, bands at 1 k-point): 19 s on 16 vCPUs (AMD EPYC).", "HSE06 single point, 5 runs (cell with vacuum): from 54 s (32 atoms, 6 k-points) to 3.9 min (64 atoms, 8 k-points) on 16 vCPUs, summing to 11 min.", "r²SCAN relaxation in a fixed cell (64 atoms, 8 k-points, cell with vacuum, 7 steps): 2.5 min on 4 vCPUs (AMD EPYC 9R45).", "r²SCAN relaxation in a fixed cell (64 atoms, 24 k-points, cell with vacuum, 5 steps): 62 s on 16 vCPUs (AMD EPYC).", "Together these used 26 vCPU-hours and 5 s of an H100.", "These runs were for 6 cuts of its faces together."]}}